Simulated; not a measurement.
{"formula": "Li2O", "space_group": "Fm-3m", "property": "a first look at the mean thermal expansion and, from orthorhombic up, each axis's", "method": {"name": "quasi-harmonic phonons in a learned potential, starting from the crystal as relaxed in r²SCAN", "program": "the learned potential PET-OMat", "settings": {"potential": "PET-OMat"}, "run_in": "PET-OMat", "by_quantity": ["bulk modulus: PET-OMat, Reuss's bound at 300 K, on a structure that the potential relaxed and DFT didn't", "Grüneisen parameter, linear thermal expansion: PET-OMat, quasi-harmonic to first order, on a structure that the potential relaxed and DFT didn't, at 300 K", "heat capacity: PET-OMat, quasi-harmonic to first order, at constant pressure, on a structure that the potential relaxed and DFT didn't, at 300 K"], "in_general": "The potential, not DFT, relaxes the crystal, whose phonons are calculated with it pulled and pushed. Grüneisen's relation gives the expansion, at the volume of 0 K. A potential's phonons can change erratically with strain. Which axis expands most is often wrong. The potential gives the forces and stresses. Our own scripts relax the crystal and take its compliance and force constants by finite differences, phonopy interpolates those, and the scripts sum over the modes.", "caveats": ["This first-order formula was chosen here over the full quasi-harmonic one because it matched measured expansions better, and this crystal may have been among those compared."]}, "notes": ["Thermal expansion, quasi-harmonic to first order, in the learned potential PET-OMat, which learned PBE. The potential itself relaxed the crystal, to 8.26 Å³ per atom, and every value here is for that structure, which DFT didn't relax. The phonons are on a dense mesh, with the crystal pulled and pushed a little. It leaves out electrons, spins, defects, melting and other changes of phase, and any anharmonicity beyond the modes' shift with strain."], "values": {"mean_linear_thermal_expansion_at_300_K_by_a_learned_potential_in_10⁻⁶/K": 20.5, "mean_linear_thermal_expansion_from_300_to_1000_K_by_a_learned_potential_in_10⁻⁶/K": null, "mean_Grüneisen_parameter_at_300_K_by_a_learned_potential": 1.36, "thermal_pressure_coefficient_at_300_K_by_a_learned_potential_in_MPa/K": 4.77, "Reuss_bulk_modulus_at_300_K_by_a_learned_potential_in_GPa": "76.6 (and 80.9 at 0 K without vibrations)", "heat_capacity_at_constant_pressure_at_300_K_by_a_learned_potential_in_J/(K·mol_of_atoms)": 18.3, "thermal_expansion_along_a_at_300_K_by_a_learned_potential_in_10⁻⁶/K": 20.5, "thermal_expansion_along_b_at_300_K_by_a_learned_potential_in_10⁻⁶/K": 20.5, "thermal_expansion_along_c_at_300_K_by_a_learned_potential_in_10⁻⁶/K": 20.5}, "structure": {"cell": {"a": 4.573}, "sites": [["Li", "8c", 0.25, 0.25, 0.25], ["O", "4a", 0, 0, 0]], "relaxed_in": "r²SCAN", "starting_structure": "a measured one from the Crystallography Open Database"}, "notes_on_the_results": {"notes": ["At 300 K the mean linear coefficient is 20.5 × 10⁻⁶/K. The mean coefficient is 4.5 at 100 K, 14.9 at 200 K, 23.2 at 400 K, 24.7 at 500 K and 26.1 at 700 K. By 1000 K its mean length has changed by over 1.7%, beyond which this first-order theory isn't trusted. At face value, and if the crystal stays solid, it gives an average of 25.3 from 300 to 1000 K, which isn't counted as a result. The modes and the stiffness are kept as at 0 K, so a real crystal's coefficient usually rises further when hot.", "At 300 K the coefficient is the mean Grüneisen parameter, 1.36, times the heat capacity, 3.51 J/(K cm³), over three times the bulk modulus, 77.8 GPa by Reuss's bound, all at the volume that zero-point motion gives at 0 K. The first two multiply to the thermal pressure coefficient, by which the pressure rises at fixed volume: 4.77 MPa/K.", "The lowest third of the modes, at 272 cm⁻¹ on average and with 57% of their kinetic energy on Li, have a Grüneisen parameter of 1.43, and add 8.7 × 10⁻⁶/K to the mean coefficient. For the middle third (412 cm⁻¹, 50% on Li) those are 1.54 and 7.9, and for the highest (572 cm⁻¹, 92% on Li) 1.02 and 3.9.", "Zero-point motion changes the static crystal's volume by +2.39%, and warming to 300 K by a further +0.88%. That takes the bulk modulus from the static crystal's 80.9 GPa to 76.6. The heat capacity at 300 K is 17.9 J/(K·mol of atoms) at constant volume, and 18.3 at constant pressure."]}, "run_times": {"this_calculation": ["The learned potential PET-OMat, relaxation (3 atoms): 14 s on 4 vCPUs (AMD EPYC).", "The learned potential PET-OMat, relaxation, and quasi-harmonic phonons in supercells (3-atom unit cell): 37 s on 4 vCPUs (AMD EPYC).", "Together these used 3.4 vCPU-minutes."]}}